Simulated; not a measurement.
{"formula": "CuHg2AlSe4", "space_group": "I-4", "property": "spin–orbit splittings at the band edges", "method": {"name": "r²SCAN with spin–orbit coupling", "program": "dft", "known_error": "In our tests on 11 semiconductors with no atom heavier than tellurium, r²SCAN's split-off energies were typically 5% under the measured ones (in Carrier and Wei, arXiv:cond-mat/0403409), while its gaps are usually too narrow, and its spin splittings have had only one test against measurement (Sakano et al., arXiv:1205.3005)."}, "notes": ["The bands, and so the gap, were made self-consistent with spin–orbit coupling, with no atom moved.", "The remaining notes are on the crystal's structure and ground state.", "The ground state's two gaps alone don't show whether spin–orbit coupling has inverted the bands.", "r²SCAN+rVV10 puts Cu's and Ag's filled d levels too high, so such a compound's gap is typically 0.6 to 1.1 eV too narrow, and can close."], "caution": "Some of these results are doubtful; see the notes after them.", "structure": {"cell": {"a": 5.885, "c": 11.475}, "sites": [["Cu", "2a", 0, 0, 0], ["Hg", "2b", 0, 0, 0.5], ["Hg", "2c", 0, 0.5, 0.25], ["Al", "2d", 0, 0.5, 0.75], ["Se", "8g", 0.21, 0.2506, 0.8758]], "relaxed_in": "r²SCAN+rVV10", "starting_structure": "a calculated one from the Alexandria database"}, "values": {"r²SCAN_gap_without_the_coupling_eV": 0.18, "r²SCAN_gap_with_the_coupling_eV": 0.13, "valence_top_at": "Γ", "conduction_bottom_at": "Γ", "valence_split_off_energy_eV": 0.13, "valence_spin_splitting_meV": 0, "valence_spin_splitting_coefficient_α_eV_Å": 0.06, "conduction_spin_splitting_meV": 0, "conduction_spin_splitting_coefficient_α_eV_Å": 0.06}, "ground_state": {"method": "r²SCAN+rVV10", "program": "dft", "energy_above_hull_meV_per_atom": 7, "magnetic_order": "none"}, "notes_on_the_results": {"notes": ["r²SCAN's gap with the coupling, 0.13 eV, is well under HSE06's with spin–orbit coupling, 0.79, which can make the spin splittings many times too large.", "Without the coupling, the valence edge at Γ has three levels within 56 meV. With it, the second pair of levels there lies 28 meV lower than the first, and the third 150 meV lower. That fits one threefold level which the crystal field has split, with a split-off energy of 127 meV, though the levels' orbitals weren't examined.", "Without the coupling, the conduction edge isn't a threefold level that lies clear of the other bands, so it gets no split-off energy.", "Spins at the valence edge: the band's two branches lie within 1 meV of each other. Near Γ they part by 2αk, with a linear coefficient α of 0.06 eV Å across [0 0 1] and next to nothing along it. The two branches carry next to no spin. What they have is about 4% of a full spin, and its share on one axis, 50%, doesn't count.", "Spins at the conduction edge: the band's two branches lie within 1 meV of each other. Near Γ they part by 2αk, with a linear coefficient α of 0.06 eV Å across [0 0 1] and next to nothing along it. The spins turn the opposite way to k as k goes round the point, in Dresselhaus's pattern. Their component along any one axis makes up at most 50% of their squared length, with each direction of k weighted by its splitting squared."]}, "run_times": {"this_property": ["r²SCAN single point, 2 runs (8 atoms): 6 s (4×4×4 k-mesh) and 13 s (200 k-points) on 4 vCPUs (AMD EPYC).", "r²SCAN single point with band energies, 3 runs (8 atoms, 128 k-points): from 17 s (bands at 3 k-points) to 46 s (bands at 97 k-points) on 4 vCPUs (Intel Xeon), summing to 80 s.", "r²SCAN+SOC single point with band energies (8 atoms, 75 k-points, with a search for the band edges): 1.9 min on 16 vCPUs (AMD EPYC).", "Together these used 38 vCPU-minutes."]}}